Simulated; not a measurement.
{"material": "ScGe on ZnO(0001)", "family": "contacts to zinc oxide and gallium oxide", "design": {"semiconductor": "ZnO", "face": "(0001)", "contact": "ScGe"}, "name": "ScGe on ZnO(0001)", "semiconductor": "ZnO", "semiconductor_face": "(0001)", "contact": "ScGe", "contact_structure": "CrB type", "contact_space_group": "Cmcm", "spin": "none, so any magnetic order is left out", "terminating_element": null, "segregated_element": null, "method": "Periodic cells of alternating semiconductor and contact, each with two interfaces and its own orientation of the contact, which takes the strain. The learned potential PET-MAD chose each cell's endings and arrangement. Our DFT code then relaxed all but the semiconductor's middle in r²SCAN (PAW, 480 eV). A barrier joins r²SCAN's Fermi level to the bulk's HSE06 band edges through the electrostatic potential in that middle, with spin–orbit coupling in the valence edge. It is the named face's, and the interface energy is the mean of that face's and the opposite one's. The interface energy is against the bulk semiconductor and the strained contact, whose strain energy is the learned potential's, at the chemical potentials given, which are in the middle of any range that is left free, and against the pure element for any added atoms. That with no reservoir has each cell at the potentials that favour it least, of those that the two crystals allow. A relaxation has settled once its forces are under 0.12 eV/Å and the next step promises under 0.03 eV, or once they are under 0.35 eV/Å and two steps have gained under 0.03 eV.", "check_against_measurements": {"summary": "This method failed its comparison with measurements on such contacts. Against published electron barriers of 28 contacts on ZnO and β-Ga₂O₃, it was 0.57 eV off (root mean square), and 0.28 eV too low on average. The difference between two contacts was 0.75 eV off, which is worse than the 0.25 eV of predicting none, as it makes barriers vary with the metal far more than measured ones do. Compounds and interface energies are unchecked. That comparison came before the search was made to favour stoichiometric faces, and a rerun of most of its cases was still worse than predicting none. The calculated gaps of ZnO and β-Ga₂O₃ are only 2.50 and 4.19 eV, against a measured 3.35 (as quoted in Allen's thesis, University of Canterbury, 2008) and 4.88 (as quoted by Mock et al., Physical Review B 96, 245205, 2017), so hole barriers are probably too low. So these values are this method's, and aren't known to be a real contact's.", "properties": {}}, "notes": ["on this polar face the barrier is rough, as the potential's slope in the semiconductor's middle is followed in a straight line to the face", "every interface is clean and at 0 K; the search lets the outer 3 to 4 Å of each crystal mix, which for a reactive metal can take up most or all of the contact, as that may be only 11 Å thick", "the search is short and can miss the lowest arrangement, and the barriers have no image lowering or band bending", "the k-mesh is shifted to leave out the zone's centre, so states at a band's very edge aren't sampled; a negative barrier means that the Fermi level lies in the band, and its size is rough", "VASP supplied the band edges' small steps from the k-mesh to the true extrema, and the spin–orbit shift", "in choosing the cells, any more or less O than a stoichiometric face has was priced at whichever end of the semiconductor's range of chemical potentials favours it least", "the search could add or remove outer atoms, so the element that meets the contact needn't be the one that usually ends this face"], "caution": "Some of these results are doubtful; see the notes after them.", "electron_barrier_eV": -0.27, "hole_barrier_eV": 2.77, "hse06_band_gap_eV": 2.5, "interface_energy_J_per_m2": -5.19, "interface_energy_with_no_reservoir_J_per_m2": -2.18, "values_are": "means over the cells", "cells_without_a_result": 0, "barrier_standard_error_eV": 0.19, "barrier_standard_error_is": "from the 0.27 eV by which such a contact's cells usually scatter", "chemical_potentials_against_the_elements_eV": {"Zn": -1.64, "O": -1.64, "Sc": -0.91, "Ge": -0.91}, "cells": [{"contact_face": "(010)", "contact_strains_percent": [6.8, -1.5], "area_angstrom2": 63.6, "formula": "Ge16O65Sc26Zn56", "electron_barrier_eV": -0.23, "hole_barrier_eV": 2.73, "interface_energy_J_per_m2": -5.21, "rough_electron_barrier_at_the_opposite_face_eV": -0.13, "depth_of_the_deepest_atom_whose_bonding_differs_from_the_bulks_angstrom": 5.3, "k_mesh": [4, 4, 1], "largest_force_eV_per_angstrom": 0.078, "relaxation_settled": true, "thickest_mixed_layer_angstrom": 2.3, "contact_atoms": 42, "contact_atoms_over_3.6_angstrom_from_the_semiconductors": 16, "structure_from_the_learned_potential": {"lattice_angstrom": [[-1.619, 8.415, 0.0], [-6.478, -5.61, 0.0], [-2.264, -3.569, 36.875]], "species": ["Ge", "Ge", "Ge", "Ge", "Sc", "Sc", "Sc", "Sc", "O", "O", "O", "O", "O", "O", "O", "O", "Sc", "Sc", "Sc", "Sc", "O", "Zn", "Zn", "Zn", "Zn", "Zn", "Zn", "Zn", "O", "O", "O", "O", "O", "O", "O", "Zn", "Zn", "Zn", "Zn", "Zn", "Zn", "Zn", "O", "O", "O", "O", "O", "O", "O", "Zn", "Zn", "Zn", "Zn", "Zn", "Zn", "Zn", "O", "O", "O", "O", "O", "O", "O", "Zn", "Zn", "Zn", "Zn", "Zn", "Zn", "Zn", "O", "O", "O", "O", "O", "O", "O", "Zn", "Zn", "Zn", "Zn", "Zn", "Zn", "Zn", "O", "O", "O", "O", "O", "O", "O", "Zn", "Zn", "Zn", "Zn", "Zn", "Zn", "Zn", "O", "O", "O", "O", "O", "O", "O", "Zn", "Zn", "Zn", "Zn", "Zn", "Zn", "Zn", "Zn", "Zn", "Zn", "O", "Zn", "Zn", "Zn", "O", "Zn", "O", "O", "O", "O", "Sc", "Sc", "O", "Sc", "Sc", "Sc", "O", "Sc", "O", "O", "O", "O", "O", "O", "Sc", "Sc", "Sc", "Sc", "Ge", "Ge", "Ge", "Ge", "Ge", "Ge", "Ge", "Ge", "Sc", "Sc", "Sc", "Sc", "Sc", "Sc", "Sc", "Sc", "Ge", "Ge", "Ge", "Ge"], "cartesian_positions_angstrom": [[-5.13, 0.083, -16.081], [-5.931, -5.532, -16.056], [-2.692, -2.724, -16.071], [-1.905, 2.923, -16.064], [-2.847, 0.703, -14.28], [-2.036, 6.299, -14.25], [-6.072, -2.085, -14.273], [-5.265, 3.533, -14.24], [-6.841, 2.043, -13.412], [-4.402, -0.736, -13.452], [-1.157, 2.008, -13.44], [-3.573, 4.828, -13.356], [-4.021, 2.058, -13.333], [-7.245, -0.74, -13.309], [-1.587, -0.749, -13.305], [-4.826, -3.522, -13.31], [-5.629, 0.664, -12.63], [-2.369, 3.407, -12.625], [-3.206, -2.127, -12.634], [-6.445, -4.969, -12.586], [-3.279, -1.872, -10.695], [-1.717, -0.497, -10.137], [-6.077, 1.918, -10.079], [-5.03, -0.762, -10.112], [-1.206, 4.185, -10.068], [-5.417, 4.557, -10.093], [-3.147, 2.174, -10.126], [-6.525, -3.992, -10.026], [-1.589, 4.657, -8.185], [-3.241, 1.881, -8.156], [-1.628, -0.929, -8.197], [-6.458, 1.872, -8.139], [-4.856, -0.931, -8.152], [-4.889, 4.673, -8.184], [-6.494, -3.754, -8.078], [-3.244, 5.601, -7.615], [-3.241, 0.002, -7.508], [-6.48, 0.007, -7.49], [-4.862, -2.788, -7.483], [-4.847, 2.828, -7.472], [-1.622, 8.368, -7.492], [-1.634, 2.801, -7.447], [-4.856, -2.804, -5.529], [-6.482, 0.003, -5.539], [-3.24, -0.002, -5.55], [-4.856, 2.81, -5.525], [-0.004, -0.012, -5.536], [-1.623, 2.809, -5.507], [-3.238, 5.608, -5.62], [-6.474, -3.75, -4.896], [-1.637, 4.69, -4.9], [-4.863, -0.933, -4.895], [-6.477, 1.871, -4.892], [-1.626, -0.957, -4.906], [-3.243, 1.859, -4.888], [-4.841, 4.689, -4.902], [-6.478, -3.74, -2.929], [-1.619, 4.675, -2.929], [-4.858, -0.935, -2.929], [-6.478, 1.87, -2.929], [-1.619, -0.935, -2.929], [-3.239, 1.87, -2.929], [-4.858, 4.675, -2.929], [-4.858, -2.805, -2.296], [-6.478, 0.0, -2.296], [-3.239, 0.0, -2.296], [-4.858, 2.805, -2.296], [0.0, 0.0, -2.296], [-1.619, 2.805, -2.296], [-3.239, 5.61, -2.296], [-4.858, -2.805, -0.316], [-6.478, 0.0, -0.316], [-3.239, 0.0, -0.316], [-4.858, 2.805, -0.316], [0.0, 0.0, -0.316], [-1.619, 2.805, -0.316], [-3.239, 5.61, -0.316], [-6.478, -3.74, 0.316], [-1.619, 4.675, 0.316], [-4.858, -0.935, 0.316], [-6.478, 1.87, 0.316], [-1.619, -0.935, 0.316], [-3.239, 1.87, 0.316], [-4.858, 4.675, 0.316], [-6.478, -3.74, 2.296], [-1.619, 4.675, 2.296], [-4.858, -0.935, 2.296], [-6.478, 1.87, 2.296], [-1.619, -0.935, 2.296], [-3.239, 1.87, 2.296], [-4.858, 4.675, 2.296], [-4.858, -2.805, 2.929], [-6.478, 0.0, 2.929], [-3.239, 0.0, 2.929], [-4.858, 2.805, 2.929], [0.0, 0.0, 2.929], [-1.619, 2.805, 2.929], [-3.239, 5.61, 2.929], [-4.869, -2.758, 4.993], [-6.427, -0.054, 4.938], [-3.227, 0.013, 4.944], [-4.936, 2.877, 4.897], [0.014, -0.01, 4.907], [-1.663, 2.78, 4.919], [-3.222, 5.585, 4.924], [-6.493, -3.745, 5.298], [-1.577, 4.644, 5.587], [-4.808, -0.896, 5.713], [-6.483, 1.83, 5.542], [-1.584, -0.978, 5.602], [-3.356, 1.94, 5.608], [-4.889, 4.704, 5.673], [-2.064, 2.81, 7.742], [-3.183, 5.063, 7.603], [-2.56, 0.369, 7.469], [-6.568, 1.597, 7.517], [-7.204, -0.398, 7.962], [-4.71, 2.242, 7.853], [-2.056, 7.493, 7.902], [-4.261, -0.766, 7.79], [-3.804, -2.738, 8.155], [-5.125, -3.563, 9.389], [-4.24, 1.692, 9.664], [-6.492, -0.63, 9.706], [-0.778, -0.26, 9.745], [-4.534, -0.297, 9.787], [-0.454, 1.652, 9.906], [-3.222, -1.939, 10.193], [-4.292, -3.34, 11.194], [-1.726, -1.124, 11.202], [-3.517, 2.194, 11.402], [-1.521, 2.757, 11.426], [-7.168, -0.695, 11.518], [-3.279, 0.172, 11.678], [-2.569, 5.566, 11.894], [-5.894, -4.613, 11.887], [-5.859, 0.878, 12.107], [-4.724, 3.68, 12.141], [-5.485, -1.86, 12.079], [-6.31, 2.564, 13.078], [-0.419, 2.216, 13.179], [-4.535, -0.383, 13.22], [-3.356, 4.883, 13.632], [-1.233, -0.601, 14.292], [-3.603, 2.097, 14.396], [-4.428, -3.315, 14.475], [-7.035, -0.704, 14.505], [-1.808, 6.311, 16.1], [-4.953, 3.509, 16.064], [-2.522, 0.667, 16.107], [-5.806, -2.123, 16.166], [-2.943, -2.038, 16.424], [-6.165, -4.917, 16.359], [-5.39, 0.718, 16.372], [-2.132, 3.467, 16.423], [-1.712, 6.322, 18.944], [-4.938, 3.513, 18.94], [-2.512, 0.705, 18.94], [-5.753, -2.092, 18.976], [-2.926, -2.092, 19.135], [-6.151, -4.903, 19.094], [-5.357, 0.72, 19.086], [-2.113, 3.522, 19.112]]}, "structure_relaxed_in_r2scan": {"lattice_angstrom": [[-1.619, 8.415, 0.0], [-6.478, -5.61, 0.0], [-2.268, -3.771, 36.772]], "species": ["Ge", "Ge", "Ge", "Ge", "Sc", "Sc", "Sc", "Sc", "O", "O", "O", "O", "O", "O", "O", "O", "Sc", "Sc", "Sc", "Sc", "O", "Zn", "Zn", "Zn", "Zn", "Zn", "Zn", "Zn", "O", "O", "O", "O", "O", "O", "O", "Zn", "Zn", "Zn", "Zn", "Zn", "Zn", "Zn", "O", "O", "O", "O", "O", "O", "O", "Zn", "Zn", "Zn", "Zn", "Zn", "Zn", "Zn", "O", "O", "O", "O", "O", "O", "O", "Zn", "Zn", "Zn", "Zn", "Zn", "Zn", "Zn", "O", "O", "O", "O", "O", "O", "O", "Zn", "Zn", "Zn", "Zn", "Zn", "Zn", "Zn", "O", "O", "O", "O", "O", "O", "O", "Zn", "Zn", "Zn", "Zn", "Zn", "Zn", "Zn", "O", "O", "O", "O", "O", "O", "O", "Zn", "Zn", "Zn", "Zn", "Zn", "Zn", "Zn", "Zn", "Zn", "Zn", "O", "Zn", "Zn", "Zn", "O", "Zn", "O", "O", "O", "O", "Sc", "Sc", "O", "Sc", "Sc", "Sc", "O", "Sc", "O", "O", "O", "O", "O", "O", "Sc", "Sc", "Sc", "Sc", "Ge", "Ge", "Ge", "Ge", "Ge", "Ge", "Ge", "Ge", "Sc", "Sc", "Sc", "Sc", "Sc", "Sc", "Sc", "Sc", "Ge", "Ge", "Ge", "Ge"], "cartesian_positions_angstrom": [[-5.106, 0.214, -15.991], [-5.944, -5.342, -15.997], [-2.703, -2.541, -16.003], [-1.873, 3.067, -15.971], [-2.597, 0.608, -14.281], [-1.777, 6.208, -14.292], [-5.842, -2.159, -14.249], [-5.024, 3.442, -14.315], [-6.594, 1.952, -13.518], [-4.186, -0.816, -13.405], [-0.928, 1.911, -13.423], [-3.329, 4.701, -13.45], [-3.792, 1.966, -13.323], [-7.008, -0.818, -13.283], [-1.331, -0.855, -13.278], [-4.572, -3.639, -13.287], [-5.387, 0.624, -12.618], [-2.15, 3.305, -12.613], [-2.927, -2.246, -12.7], [-6.158, -5.07, -12.574], [-2.717, -2.274, -10.77], [-1.287, -0.994, -10.169], [-6.685, 2.107, -10.129], [-5.155, -0.284, -9.998], [-1.425, 4.271, -10.046], [-5.432, 4.616, -10.112], [-3.339, 2.1, -10.129], [-6.575, -3.958, -10.044], [-1.672, 4.663, -8.126], [-3.309, 1.887, -8.137], [-1.656, -0.941, -8.183], [-6.553, 1.892, -8.135], [-4.934, -0.883, -8.152], [-4.964, 4.672, -8.166], [-6.564, -3.733, -8.082], [-3.333, 5.599, -7.589], [-3.263, -0.001, -7.554], [-6.572, 0.034, -7.477], [-4.936, -2.758, -7.527], [-4.932, 2.816, -7.505], [-1.698, 8.41, -7.463], [-1.708, 2.802, -7.456], [-4.89, -2.789, -5.552], [-6.514, 0.008, -5.521], [-3.266, 0.002, -5.568], [-4.891, 2.812, -5.535], [-0.037, 0.003, -5.508], [-1.657, 2.811, -5.503], [-3.277, 5.611, -5.586], [-6.501, -3.727, -4.899], [-1.67, 4.691, -4.902], [-4.882, -0.923, -4.906], [-6.506, 1.88, -4.894], [-1.662, -0.947, -4.907], [-3.279, 1.861, -4.901], [-4.888, 4.688, -4.912], [-6.478, -3.74, -2.929], [-1.619, 4.675, -2.929], [-4.858, -0.935, -2.929], [-6.478, 1.87, -2.929], [-1.619, -0.935, -2.929], [-3.239, 1.87, -2.929], [-4.858, 4.675, -2.929], [-4.858, -2.805, -2.296], [-6.478, 0.0, -2.296], [-3.239, 0.0, -2.296], [-4.858, 2.805, -2.296], [0.0, 0.0, -2.296], [-1.619, 2.805, -2.296], [-3.239, 5.61, -2.296], [-4.858, -2.805, -0.316], [-6.478, 0.0, -0.316], [-3.239, 0.0, -0.316], [-4.858, 2.805, -0.316], [0.0, 0.0, -0.316], [-1.619, 2.805, -0.316], [-3.239, 5.61, -0.316], [-6.478, -3.74, 0.316], [-1.619, 4.675, 0.316], [-4.858, -0.935, 0.316], [-6.478, 1.87, 0.316], [-1.619, -0.935, 0.316], [-3.239, 1.87, 0.316], [-4.858, 4.675, 0.316], [-6.478, -3.74, 2.296], [-1.619, 4.675, 2.296], [-4.858, -0.935, 2.296], [-6.478, 1.87, 2.296], [-1.619, -0.935, 2.296], [-3.239, 1.87, 2.296], [-4.858, 4.675, 2.296], [-4.858, -2.805, 2.929], [-6.478, 0.0, 2.929], [-3.239, 0.0, 2.929], [-4.858, 2.805, 2.929], [0.0, 0.0, 2.929], [-1.619, 2.805, 2.929], [-3.239, 5.61, 2.929], [-4.882, -2.775, 4.985], [-6.412, -0.032, 4.906], [-3.235, 0.002, 4.938], [-4.931, 2.901, 4.887], [0.008, 0.025, 4.901], [-1.696, 2.758, 4.886], [-3.204, 5.601, 4.922], [-6.52, -3.717, 5.432], [-1.546, 4.621, 5.564], [-4.823, -0.917, 5.719], [-6.489, 1.853, 5.508], [-1.585, -0.948, 5.554], [-3.37, 1.937, 5.606], [-4.876, 4.714, 5.71], [-1.917, 2.826, 7.753], [-3.155, 5.184, 7.636], [-2.622, 0.391, 7.508], [-6.581, 1.618, 7.474], [-7.152, -0.367, 7.849], [-4.695, 2.086, 7.832], [-2.042, 7.512, 7.946], [-4.245, -0.793, 7.789], [-3.847, -2.788, 8.102], [-5.116, -3.547, 9.377], [-4.279, 1.59, 9.65], [-6.564, -0.586, 9.632], [-0.769, -0.2, 9.741], [-4.562, -0.426, 9.876], [-0.425, 1.698, 10.0], [-3.086, -2.006, 10.12], [-4.252, -3.304, 11.171], [-1.698, -1.119, 11.196], [-3.54, 2.168, 11.365], [-1.537, 2.788, 11.488], [-7.158, -0.725, 11.476], [-3.22, 0.184, 11.629], [-2.503, 5.617, 11.969], [-5.908, -4.534, 11.88], [-5.905, 0.934, 12.112], [-4.698, 3.706, 12.145], [-5.261, -1.618, 11.669], [-6.317, 2.614, 13.048], [-0.62, 2.069, 13.287], [-4.546, -0.364, 13.154], [-3.396, 4.834, 13.568], [-1.263, -0.603, 14.306], [-3.597, 2.063, 14.389], [-4.535, -3.232, 14.45], [-6.961, -0.838, 14.488], [-1.802, 6.264, 16.044], [-4.979, 3.494, 16.02], [-2.543, 0.662, 16.122], [-5.829, -2.157, 16.259], [-2.931, -2.059, 16.387], [-6.159, -4.95, 16.353], [-5.414, 0.684, 16.363], [-2.167, 3.472, 16.427], [-1.724, 6.301, 18.867], [-4.939, 3.504, 18.876], [-2.516, 0.685, 18.92], [-5.758, -2.113, 18.984], [-2.93, -2.102, 19.094], [-6.147, -4.925, 19.061], [-5.346, 0.708, 19.093], [-2.112, 3.498, 19.128]]}}, {"contact_face": "(010)", "contact_strains_percent": [3.9, -3.6], "area_angstrom2": 45.4, "formula": "Ge12O51Sc20Zn45", "electron_barrier_eV": -0.32, "hole_barrier_eV": 2.82, "interface_energy_J_per_m2": -5.17, "rough_electron_barrier_at_the_opposite_face_eV": -0.08, "depth_of_the_deepest_atom_whose_bonding_differs_from_the_bulks_angstrom": 5.1, "k_mesh": [6, 4, 1], "largest_force_eV_per_angstrom": 0.083, "relaxation_settled": true, "thickest_mixed_layer_angstrom": 3.6, "contact_atoms": 32, "contact_atoms_over_3.6_angstrom_from_the_semiconductors": 12, "structure_from_the_learned_potential": {"lattice_angstrom": [[0.0, 5.61, 0.0], [-8.097, -2.805, 0.0], [1.103, -1.35, 38.598]], "species": ["Ge", "Ge", "Ge", "Sc", "Sc", "Sc", "O", "O", "O", "O", "Sc", "Sc", "Sc", "O", "Zn", "Sc", "Zn", "Zn", "Zn", "Zn", "O", "O", "O", "O", "O", "Zn", "Zn", "Zn", "Zn", "Zn", "O", "O", "O", "O", "O", "Zn", "Zn", "Zn", "Zn", "Zn", "O", "O", "O", "O", "O", "Zn", "Zn", "Zn", "Zn", "Zn", "O", "O", "O", "O", "O", "Zn", "Zn", "Zn", "Zn", "Zn", "O", "O", "O", "O", "O", "Zn", "Zn", "Zn", "Zn", "Zn", "O", "O", "O", "O", "O", "Zn", "Zn", "Zn", "Zn", "Zn", "Zn", "Zn", "O", "Zn", "Zn", "O", "O", "O", "Zn", "Zn", "O", "Zn", "Zn", "O", "Zn", "O", "Zn", "O", "O", "Sc", "O", "Sc", "Sc", "O", "Sc", "O", "O", "O", "O", "O", "Sc", "Sc", "Sc", "Ge", "Ge", "Ge", "Ge", "Ge", "Ge", "Sc", "Sc", "Sc", "Sc", "Sc", "Sc", "Ge", "Ge", "Ge"], "cartesian_positions_angstrom": [[-4.276, 1.24, -15.63], [-1.431, 4.198, -15.584], [-7.076, -1.843, -15.518], [-4.224, 4.078, -14.811], [-1.602, 1.356, -14.586], [-6.933, 1.005, -14.48], [-5.393, -0.429, -13.42], [-3.228, 2.874, -13.398], [-0.257, 2.573, -13.209], [-2.418, 0.214, -12.995], [-4.266, 1.2, -12.66], [-6.852, -1.547, -12.635], [-1.708, 3.902, -12.639], [-6.268, 2.066, -12.524], [-1.672, 0.748, -11.025], [-6.536, 1.864, -10.346], [-4.872, -0.952, -10.193], [-3.524, 2.123, -10.081], [-7.842, -0.801, -10.083], [-1.474, 4.112, -9.95], [-6.483, 1.897, -8.334], [-4.855, -0.902, -8.165], [-3.264, 1.886, -8.104], [-8.075, -0.941, -8.098], [-1.607, 4.61, -8.063], [-3.228, -0.0, -7.533], [-4.88, 2.848, -7.517], [-6.455, 0.028, -7.519], [-8.099, 2.797, -7.512], [-1.624, 2.728, -7.43], [-6.47, 0.017, -5.565], [-3.237, -0.0, -5.555], [-4.876, 2.811, -5.564], [0.01, -0.004, -5.557], [-1.62, 2.791, -5.488], [0.019, 1.865, -4.894], [-4.853, -0.928, -4.9], [-6.48, 1.872, -4.886], [-1.621, 4.678, -4.899], [-3.261, 1.862, -4.896], [0.0, 1.87, -2.929], [-4.858, -0.935, -2.929], [-6.478, 1.87, -2.929], [-1.619, 4.675, -2.929], [-3.239, 1.87, -2.929], [-6.478, 0.0, -2.296], [-3.239, 0.0, -2.296], [-4.858, 2.805, -2.296], [0.0, 0.0, -2.296], [-1.619, 2.805, -2.296], [-6.478, 0.0, -0.316], [-3.239, 0.0, -0.316], [-4.858, 2.805, -0.316], [0.0, 0.0, -0.316], [-1.619, 2.805, -0.316], [0.0, 1.87, 0.316], [-4.858, -0.935, 0.316], [-6.478, 1.87, 0.316], [-1.619, 4.675, 0.316], [-3.239, 1.87, 0.316], [0.0, 1.87, 2.296], [-4.858, -0.935, 2.296], [-6.478, 1.87, 2.296], [-1.619, 4.675, 2.296], [-3.239, 1.87, 2.296], [-6.478, 0.0, 2.929], [-3.239, 0.0, 2.929], [-4.858, 2.805, 2.929], [0.0, 0.0, 2.929], [-1.619, 2.805, 2.929], [-6.424, -0.037, 4.92], [-3.292, 0.041, 4.945], [-4.796, 2.846, 4.932], [-0.024, -0.02, 4.932], [-1.665, 2.789, 4.916], [-0.014, 1.901, 5.408], [-4.832, -0.947, 5.749], [-6.424, 1.868, 5.368], [-1.694, 4.658, 5.447], [-3.237, 1.874, 5.663], [-6.317, -0.129, 7.867], [-4.993, 3.011, 8.03], [-6.464, 1.876, 7.357], [-0.031, 5.586, 7.627], [-3.536, -0.19, 8.015], [-1.726, 4.67, 7.467], [-8.095, -0.92, 7.407], [-3.26, 1.88, 7.78], [-1.444, 2.871, 8.338], [-3.289, 1.929, 10.041], [-2.957, 0.01, 10.023], [-6.2, 0.329, 10.101], [-1.083, 4.936, 10.073], [-5.218, 2.264, 10.009], [-0.659, 2.522, 10.868], [-5.567, -0.887, 11.523], [-3.633, -0.922, 11.562], [-0.216, 0.637, 11.343], [-2.649, 2.953, 11.636], [-6.254, 2.838, 11.576], [0.699, 3.843, 11.854], [-5.976, 0.045, 13.305], [-0.471, 5.235, 13.327], [-5.134, 2.018, 13.284], [-3.185, 2.639, 13.527], [-4.063, -0.857, 13.648], [-1.868, 1.083, 14.001], [0.935, 1.122, 13.985], [-1.731, 3.878, 14.328], [0.771, 3.948, 14.414], [-2.984, -0.271, 15.26], [-0.473, 2.409, 15.171], [-6.084, 2.569, 15.239], [-3.32, 2.49, 16.469], [-5.709, -0.113, 16.531], [-0.409, 5.507, 16.633], [0.911, 1.302, 18.179], [-4.512, 1.244, 18.232], [-1.837, 4.081, 18.075], [0.892, 4.069, 18.554], [-4.491, 4.038, 18.616], [-1.814, 1.31, 18.596], [0.907, 1.268, 20.962], [-4.493, 1.278, 20.928], [-1.818, 4.074, 20.872], [0.889, 4.083, 21.259], [-4.517, 4.079, 21.415], [-1.778, 1.273, 21.386]]}, "structure_relaxed_in_r2scan": {"lattice_angstrom": [[0.0, 5.61, 0.0], [-8.097, -2.805, 0.0], [0.958, -1.192, 39.254]], "species": ["Ge", "Ge", "Ge", "Sc", "Sc", "Sc", "O", "O", "O", "O", "Sc", "Sc", "Sc", "O", "Zn", "Sc", "Zn", "Zn", "Zn", "Zn", "O", "O", "O", "O", "O", "Zn", "Zn", "Zn", "Zn", "Zn", "O", "O", "O", "O", "O", "Zn", "Zn", "Zn", "Zn", "Zn", "O", "O", "O", "O", "O", "Zn", "Zn", "Zn", "Zn", "Zn", "O", "O", "O", "O", "O", "Zn", "Zn", "Zn", "Zn", "Zn", "O", "O", "O", "O", "O", "Zn", "Zn", "Zn", "Zn", "Zn", "O", "O", "O", "O", "O", "Zn", "Zn", "Zn", "Zn", "Zn", "Zn", "Zn", "O", "Zn", "Zn", "O", "O", "O", "Zn", "Zn", "O", "Zn", "Zn", "O", "Zn", "O", "Zn", "O", "O", "Sc", "O", "Sc", "Sc", "O", "Sc", "O", "O", "O", "O", "O", "Sc", "Sc", "Sc", "Ge", "Ge", "Ge", "Ge", "Ge", "Ge", "Sc", "Sc", "Sc", "Sc", "Sc", "Sc", "Ge", "Ge", "Ge"], "cartesian_positions_angstrom": [[-4.308, 1.207, -15.594], [-1.434, 4.175, -15.544], [-7.076, -1.873, -15.499], [-4.232, 4.05, -14.761], [-1.607, 1.313, -14.507], [-6.973, 0.978, -14.37], [-5.409, -0.457, -13.404], [-3.211, 2.803, -13.434], [-0.276, 2.512, -13.189], [-2.438, 0.146, -12.925], [-4.267, 1.164, -12.659], [-6.853, -1.564, -12.58], [-1.746, 3.815, -12.524], [-6.306, 2.018, -12.502], [-1.747, 0.751, -11.038], [-6.51, 1.802, -10.358], [-5.02, -1.043, -10.17], [-3.485, 2.333, -10.133], [-7.925, -0.754, -10.049], [-1.401, 4.191, -9.895], [-6.484, 1.891, -8.323], [-4.867, -0.895, -8.152], [-3.262, 1.914, -8.149], [-8.087, -0.942, -8.062], [-1.6, 4.629, -8.012], [-3.239, 0.031, -7.574], [-4.876, 2.847, -7.534], [-6.466, 0.036, -7.513], [-8.081, 2.801, -7.496], [-1.639, 2.737, -7.424], [-6.472, 0.021, -5.551], [-3.242, 0.01, -5.568], [-4.875, 2.815, -5.566], [0.014, -0.002, -5.533], [-1.625, 2.795, -5.474], [0.016, 1.872, -4.899], [-4.849, -0.924, -4.913], [-6.473, 1.877, -4.888], [-1.629, 4.689, -4.911], [-3.264, 1.864, -4.901], [0.0, 1.87, -2.929], [-4.858, -0.935, -2.929], [-6.478, 1.87, -2.929], [-1.619, 4.675, -2.929], [-3.239, 1.87, -2.929], [-6.478, 0.0, -2.296], [-3.239, 0.0, -2.296], [-4.858, 2.805, -2.296], [0.0, 0.0, -2.296], [-1.619, 2.805, -2.296], [-6.478, 0.0, -0.316], [-3.239, 0.0, -0.316], [-4.858, 2.805, -0.316], [0.0, 0.0, -0.316], [-1.619, 2.805, -0.316], [0.0, 1.87, 0.316], [-4.858, -0.935, 0.316], [-6.478, 1.87, 0.316], [-1.619, 4.675, 0.316], [-3.239, 1.87, 0.316], [0.0, 1.87, 2.296], [-4.858, -0.935, 2.296], [-6.478, 1.87, 2.296], [-1.619, 4.675, 2.296], [-3.239, 1.87, 2.296], [-6.478, 0.0, 2.929], [-3.239, 0.0, 2.929], [-4.858, 2.805, 2.929], [0.0, 0.0, 2.929], [-1.619, 2.805, 2.929], [-6.429, -0.107, 4.916], [-3.264, -0.08, 4.919], [-4.845, 2.75, 4.914], [-0.001, -0.082, 4.887], [-1.616, 2.699, 4.9], [0.02, 1.787, 5.499], [-4.849, -1.022, 5.682], [-6.478, 1.778, 5.462], [-1.617, 4.582, 5.466], [-3.234, 1.792, 5.538], [-6.513, -0.036, 8.222], [-4.971, 3.043, 7.817], [-6.482, 1.816, 7.43], [-0.018, 5.472, 8.17], [-3.485, -0.388, 7.828], [-1.659, 4.506, 7.423], [-8.045, -1.046, 7.464], [-3.338, 1.688, 7.543], [-1.496, 2.708, 8.216], [-3.284, 1.748, 9.619], [-3.112, -0.143, 9.853], [-6.258, 0.332, 10.545], [-1.183, 5.217, 10.27], [-4.892, 2.795, 9.848], [-1.234, 2.424, 10.815], [-5.558, -0.984, 11.968], [-3.921, -1.442, 10.995], [-0.388, 0.915, 11.843], [-2.39, 3.502, 11.991], [-6.601, 3.168, 10.999], [1.677, 4.355, 12.023], [-5.74, 0.415, 13.62], [-0.296, 6.053, 13.834], [-4.346, 1.799, 14.383], [-2.908, 3.264, 13.875], [-4.311, -0.944, 14.537], [-1.619, 1.824, 14.584], [1.05, 1.835, 14.528], [-1.623, 4.657, 14.647], [1.075, 4.638, 14.633], [-2.999, 0.512, 15.481], [-0.165, 3.308, 15.57], [-5.61, 3.289, 15.428], [-3.368, 2.808, 17.212], [-6.009, -0.04, 17.258], [-0.604, 5.694, 17.249], [0.728, 1.404, 18.924], [-4.662, 1.396, 18.842], [-1.984, 4.206, 18.8], [0.722, 4.204, 19.203], [-4.674, 4.189, 19.287], [-1.976, 1.417, 19.261], [0.75, 1.367, 21.688], [-4.635, 1.397, 21.578], [-1.972, 4.202, 21.573], [0.752, 4.183, 21.935], [-4.659, 4.19, 22.088], [-1.939, 1.389, 22.078]]}}], "notes_on_the_results": {"notes": ["in cells 1 and 2 one or more of the contact's atoms have at least four O neighbours, as in their oxide, which the mixed layer's thickness can miss; the barrier is that of this reacted interface", "in cells 1 and 2 the two interfaces together hold much more O than the semiconductor's formula gives, as the search could add and remove atoms; a real contact with less O to draw on could have another barrier", "at electron barriers under 0.37 eV the Fermi level is inside r²SCAN's own conduction band, whose electrons may hold the barrier up", "in all of its cells the two crystals have mixed, so the interface isn't abrupt: the barrier there is that of the mixed layer found, and not of the contact's own crystal and face, and the interface energy includes the heat of that reaction, as far as this thin cell and short search let it go", "the search could add or remove atoms at the chemical potentials given, as if from a reservoir, and the interface energy includes what that gained; had the two crystals been their only source, with pure elements left over, the same cells would give −2.18 J/m², or less if those elements reacted in turn"]}, "run_times": ["structure search with the learned potential PET-MAD, 2 runs (128 to 163 atoms): 623 to 884 s each on 16 vCPUs (AMD EPYC).", "r²SCAN relaxation in our DFT code, 2 runs (128 to 163 atoms): 356 to 813 s each on 16 vCPUs (AMD EPYC).", "r²SCAN single point in our DFT code (163 atoms): 863 s on 16 vCPUs (AMD EPYC).", "r²SCAN single point in our DFT code (128 atoms): 219 s on 16 vCPUs (AMD EPYC)."]}